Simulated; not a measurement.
{"formula": "C8H14ClNO", "space_group": "P2_1", "property": "Bader charges", "method": {"name": "r²SCAN+rVV10, with Bader's analysis of the density", "program": "our DFT code", "known_error": "In our tests on over 100 crystals, our DFT code's and VASP's mean charges of an element differed by 0.01 e in the median, and by about 0.3 e at most, in perchlorates, where our DFT code's match a calculation with all the electrons."}, "notes": ["Sites are numbered by element in the order of the structure's list, and are given only where an element's atoms differ by 0.05 e or more.", "A Bader charge is not an oxidation state: in a salt it's usually smaller, and in an alloy it also counts how the atoms share the space.", "Our own script averages the atoms' charges, and gives any maximum of the density on a bond between two like atoms of a non-metal or metalloid to those atoms.", "The remaining notes are on the crystal's structure and ground state.", "In a crystal of molecules, the gap in r²SCAN+rVV10 was typically 35 to 45% narrower than by G₀W₀ in our tests."], "structure": {"cell": {"a": 7.409, "b": 7.228, "c": 8.697, "beta": 105.99}, "sites": [["C", "2a", 0.0531, 0, 0.3439], ["C", "2a", 0.0531, 0.5128, 0.4037], ["C", "2a", 0.094, 0.5281, 0.5697], ["C", "2a", 0.1889, 0.5423, 0.324], ["C", "2a", 0.2786, 0.5734, 0.6504], ["C", "2a", 0.3724, 0.5903, 0.4066], ["C", "2a", 0.416, 0.6053, 0.5726], ["C", "2a", 0.4839, 0.1238, 0.6824], ["H", "2a", -0.0059, 0.4061, 0.7577], ["H", "2a", 0.0891, 0.9783, 0.6642], ["H", "2a", 0.0216, 0.7909, 0.9774], ["H", "2a", 0.091, 0.1313, 0.2981], ["H", "2a", 0.1795, 0.9404, 0.4237], ["H", "2a", 0.1746, 0.9434, 0.9837], ["H", "2a", 0.1524, 0.531, 0.1949], ["H", "2a", 0.2494, 0.6777, 0.8698], ["H", "2a", 0.3139, 0.4561, 0.8755], ["H", "2a", 0.3571, 0.1881, 0.607], ["H", "2a", 0.4443, -0.0062, 0.7291], ["H", "2a", 0.4699, 0.6231, 0.8708], ["H", "2a", 0.4429, 0.1421, 0.3581], ["H", "2a", 0.4583, 0.7126, 0.214], ["O", "2a", 0.1519, 0.8099, 0.9771], ["N", "2a", 0.3308, 0.5832, 0.8246], ["Cl", "2a", 0.2594, 0.2258, 0.0092]], "relaxed_in": "r²SCAN+rVV10", "starting_structure": "a measured one from the Crystallography Open Database"}, "values": {"mean_charges_e": {"C": 0.01, "H": 0.22, "O": -1.24, "N": -1.22, "Cl": -0.75}, "charges_of_unlike_sites_e": {"C1": -0.03, "C2": -0.03, "C3": 0.01, "C4": -0.03, "C5": 0.23, "C6": 0.0, "C7": -0.03, "C8": -0.01, "H1": 0.04, "H2": 0.05, "H3": 0.61, "H4": 0.04, "H5": 0.04, "H6": 0.61, "H7": 0.06, "H8": 0.54, "H9": 0.48, "H10": 0.03, "H11": 0.02, "H12": 0.48, "H13": 0.07, "H14": 0.04}, "mean_basin_volumes_Å3": {"C": 10.4, "H": 5.1, "O": 19.9, "N": 13.8, "Cl": 34.3}}, "ground_state": {"method": "r²SCAN+rVV10", "program": "our DFT code", "energy_above_hull_meV_per_atom": 94, "magnetic_order": "none"}, "notes_on_the_results": {"notes": ["The remaining notes are on the crystal's structure and ground state.", "Its volume ends 9% smaller than in the measured structure from which it began. The calculation leaves out thermal and zero-point expansion."]}, "run_times": {"this_property": ["Our DFT code, r²SCAN+rVV10 single point with Bader charges (50 atoms, 90 k-points): 37 s on 16 vCPUs (Intel Xeon)."]}}